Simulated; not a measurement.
{"title": "H₂O breaking the Si–N back bond of (*N)(*O)₂Si(OH), with a second H₂O as the proton's relay, on amorphous Si₂N₂O with 1.7 NH₂, 3.4 OH and 3.4 NH per nm², at site 2", "sort": "cleavage of a back bond", "process": "chemical etching, by neutral molecules or atoms in a vacuum, with no ions, light or solvent", "equation": "(*N)(*O)₂Si(OH) + H₂O(g) + H₂O(g) → (*O)₂Si(OH)₂ + *NH + H₂O(g)", "notation": "A star marks an atom that is bound to the rest of the solid, a dot a dangling bond, and (g) one molecule or atom in the gas.", "surface": "amorphous Si₂N₂O with 1.7 NH₂, 3.4 OH and 3.4 NH per nm². On the reacting Si atom, OH took the place of NH₂. The values are those of this slab's site 2 alone, and a glass's other sites can differ widely, even with the same formula.", "molecules": ["H₂O, water"], "series": [{"series": "A molecule breaks one of a surface atom's bonds (the etchant: H₂O; the surface: amorphous Si₂N₂O with 1.7 NH₂, 3.4 OH and 3.4 NH per nm²; the site: 2; the bond: to *N (a back bond); the atom's end groups: (OH); the atom's bonds to the solid: 3)", "what_changes": "the proton's relay", "here": "H₂O"}, {"series": "A molecule breaks one of a surface atom's bonds (the etchant: H₂O; the proton's relay: H₂O; the surface: amorphous Si₂N₂O with 1.7 NH₂, 3.4 OH and 3.4 NH per nm²; the site: 2; the atom's end groups: (OH); the atom's bonds to the solid: 3; the kind of bond: one to the solid)", "what_changes": "the bond", "here": "to *N (a back bond)"}, {"series": "A molecule breaks one of a surface atom's bonds (the etchant: H₂O; the proton's relay: H₂O; the atom's end groups: (OH); the atom's bonds to the solid: 3; the kind of bond: one to the solid)", "what_changes": "the surface and its site, and where an atom has unlike bonds the one that breaks", "here": "amorphous Si₂N₂O with 1.7 NH₂, 3.4 OH and 3.4 NH per nm²; site 2; (*N)(*O)₂Si(OH); bond to *N (a back bond)"}, {"series": "A molecule breaks one of a surface atom's bonds (the etchant: H₂O; the proton's relay: H₂O; the surface: amorphous Si₂N₂O with 1.7 NH₂, 3.4 OH and 3.4 NH per nm²; the site: 2; the atom's end groups at first: (OH); the kind of bond: one to the solid; the earlier steps' gas: H₂O)", "what_changes": "the number of earlier steps on that atom, and where an atom has unlike bonds the one that breaks", "here": "0, (*N)(*O)₂Si(OH), bond to *N (a back bond)"}], "method": {"slab": "The slab was cut from a glass that learned NEP potentials quenched from the melt, and that r²SCAN+rVV10 relaxed to zero stress. Its lower part is held, and the cut bonds there are capped with H. The learned PET-MAD-S 1.6 annealed both the glass and the slab's top, and r²SCAN+rVV10 then chose among several forms. For this record DFT relaxed all but the 43 held atoms of the slab's 114 (Si₃₅N₃₇H₂₃O₁₉), in a periodic cell of 10.92 by 10.79 Å at 90° (1.18 nm²) that is 25 Å high. The cell's sides and the held atoms' places were set beforehand, with our DFT code, another plane-wave PAW code.", "dft": "Plane-wave PAW DFT in VASP 6.6.1, with a cutoff of 500 eV, the Γ point alone, Gaussian smearing of 0.01 eV and a dipole correction. Each gas is one molecule in a box, at the same cutoff. The PAW datasets are VASP's H_GW, N_GW_new, O_GW_new and Si, whose projectors are applied in real space on slabs. Structures were converged on r²SCAN+rVV10's own forces, to 0.03 eV/Å unless a doubt says otherwise, by our optimiser, in which a learned potential only chooses the next point. Each energy is then a single point from a fresh start, with its total moment held at a whole number. Where a closed shell on a slab had orbitals that polarise easily, or a narrow gap, a start with opposed moments was tried too, and a triplet if that won, if the gap was narrow or, in r²SCAN+rVV10, if one atom had filled and empty levels close together. A molecule with a small gap was tried at other total moments. Other methods began from r²SCAN+rVV10's moments, and on a slab kept an open shell's total. The lowest state is given, and that search can miss a lower one. The values in HSE06-D3(BJ), rev-vdW-DF2 and RPBE are such single points on r²SCAN+rVV10's structures, and not those methods' own minima or saddles. RPBE has no dispersion term, so can put a state that dispersion binds, as it does a large adsorbed molecule, far too high. The values on a finer k-mesh are single points on the same structures. Short launches in RPBE start each run, seed its spins, and print the charges of r²SCAN+rVV10's orbitals, which they then hold still. Their energies and forces, of which VASP can warn, aren't used. HSE06's exact exchange is on VASP's coarser grid (PRECFOCK = Fast), which by an estimate puts about 1% of such cases off by 0.02 to 0.05 eV, or over 10% of a small value.", "search": "Paths were searched with the potential PET-MAD (PET-MAD-S 1.6, learned from r²SCAN without spin), with D3(BJ) added. From 1 choice of reacting atoms it relaxed 229 poses with the bonds half made, tried to climb from 28 of them to saddles, and drove the bonds from 16 other starts, and found 13 paths, repeats included. 5 of the lowest paths were then tried in DFT. The record gives one that runs downhill from the gas if there is one, and otherwise the lowest, preferring those without side reactions. Each saddle has a negative curvature in DFT, and was followed down on both sides. A lower path, or another reaction altogether, may exist. Any barrier between the gas and the path's start wasn't searched for in DFT. Beside those counts, a second search from 40 new starts, with another learned potential, offered DFT two further paths. The lowest product was also sought by a second search, from new starts. Adsorbed forms were then sought again, by 236 relaxations on PET-MAD, this time also keeping those in which a proton passes to a base. DFT relaxed none of the new forms. DFT also relaxed an adsorbed form that an earlier search had met on this surface, for this step or another. That gave the adsorbed complex.", "zero_point_terms": "They are harmonic, from the vibrations of 14 atoms at and around the reacting bonds, with all the others held. DFT's are from central differences of 0.03 Å, which soften the turning of an X–H, so that a free H₂'s or HF's reads up to about 200i cm⁻¹. "}, "known_errors": ["Where 17 saddles from the same search were set against experiments, mostly for small molecules on silicon and metals, r²SCAN+rVV10's energy from the gas was off by 0.38 eV on average (70% of their mean size), and too low in 16. Against seven measured activation energies of eliminations from silanes, halodisilanes and germanes in the gas, r²SCAN+rVV10 with zero-point terms was off by 0.18 eV on average (8%), and missed our mark on the changes between like reactions (0.28 eV off, or about 100% of their mean size). On those molecules ωB97M-V (7%) and CCSD(T) (5%) met our marks. The highest step of one atom's removal didn't predict the measured activation energies of eight whole etches of Si and SiO₂, and missed our mark. Three of those, all by halogens or their atoms, had a stage for which no path to a stable product was found, and the other five were off by 0.8 eV on average (about 80%). These checks, and any counts of repeated searches, are from calculations in our DFT code, another code. The quickest 26 of 28 steps that were searched afresh in both codes had the same sort of outcome, though in one a search found only a part of the path. Their r²SCAN+rVV10 barriers and other energies differed by a mean 0.018 eV (under 2%), and by at most 0.05 eV but for two reaction energies (0.13 and 0.28 eV), whose searches probably found different products. The other 2 weren't compared.", "In a random 44 steps with a whole barrier, a harder search from another seed moved that by a mean 0.04 eV (3%), and lowered no highest saddle by over 0.05 eV, but in two it found only a barrier 0.3 or 0.5 eV (5 or 48%) higher. Of eight with a partial or stray path, it lowered one by 1.05 eV (75% of those barriers' mean). Of 11 with no barrier, it gave a saddle in one. ", "Energies are electronic ones, extrapolated to no smearing, with no zero-point, thermal or entropy terms and no spin–orbit coupling. They hold for this slab and coverage, and the slab's size wasn't varied for this case.", "A lower adsorbed form may still lie nearby. "], "doubts": ["This is one patch of 1.2 nm² of one glass, whose sites differ from each other and from other patches'. Its top has tetrahedra that share an edge, which may be unusually reactive.", "Some of these results are doubtful; see the notes after them."], "reacting_bonds": {"mechanism_searched": "The reacting Si atom gains OH, and the N atom from which it parts gains H. The proton goes by way of a second H₂O, which takes it and gives up one of its own.", "site_and_mechanism": "by a relay", "bonds_to_form": ["Si84–O115", "O118–H116", "N77–H119"], "bonds_to_break": ["O115–H116", "O118–H119", "Si84–N77"]}, "outcome": "One saddle was found on the path.", "values": [{"quantity": "barrier"}, {"quantity": "saddle's energy from the gas"}, {"quantity": "reverse barrier"}, {"quantity": "adsorption energy", "definition": "The energy of the adsorbed complex less that of the reactants apart. It's negative where the gas binds, before it reacts. Only places near the reacting sites were searched.", "eV": {"r²SCAN+rVV10": -1.61, "HSE06-D3(BJ)": -1.48, "rev-vdW-DF2": -1.49, "RPBE": -0.51, "r²SCAN+rVV10 on a finer k-mesh": -1.61}, "agreement": "The slab's 3 methods with dispersion agree on the sign, and span 0.13 eV, or 8% of r²SCAN+rVV10's value. RPBE, without dispersion, has the same sign as r²SCAN+rVV10.", "zero_point_term_to_add_eV": {"r²SCAN+rVV10": 0.22}}, {"quantity": "reaction energy", "definition": "The energy of the products apart less that of the reactants apart. It's negative where the step releases energy. The surface after was relaxed from this path's end, and may not be in its lowest form.", "eV": {"r²SCAN+rVV10": -0.37, "HSE06-D3(BJ)": -0.25, "rev-vdW-DF2": -0.25, "RPBE": 0.32, "r²SCAN+rVV10 on a finer k-mesh": -0.37}, "agreement": "The slab's 3 methods with dispersion agree on the sign, and span 0.12 eV, or 32% of r²SCAN+rVV10's value. RPBE, without dispersion, has the opposite sign to r²SCAN+rVV10.", "zero_point_term_to_add_eV": {"r²SCAN+rVV10": 0.13}}, {"quantity": "reaction energy to the lowest product found", "definition": "The same equation's energy, to the lowest product of a separate search over sites and conformers, which a learned potential proposed and DFT relaxed. No path to that product was calculated. This case's series take this value. Its route or site: by a relay. In it N77 is bonded to H119, Si64 and Si72; Si84 is bonded to O74, O78, O113 and O115; O115 is bonded to H117 and Si84; H119 is bonded to N77. r²SCAN+rVV10 chose that product, and in RPBE the record's other one is lower.", "eV": {"r²SCAN+rVV10": -0.48, "HSE06-D3(BJ)": -0.36, "rev-vdW-DF2": -0.27, "r²SCAN+rVV10 on a finer k-mesh": -0.48}}, {"quantity": "reaction energy before anything leaves", "definition": "The energy of the path's end less that of the reactants apart.", "eV": {"r²SCAN+rVV10": -1.02, "HSE06-D3(BJ)": -0.84, "rev-vdW-DF2": -0.86, "RPBE": 0.07, "r²SCAN+rVV10 on a finer k-mesh": -1.02}, "agreement": "The slab's 3 methods with dispersion agree on the sign, and span 0.18 eV, or 18% of r²SCAN+rVV10's value. RPBE, without dispersion, has the opposite sign to r²SCAN+rVV10.", "zero_point_term_to_add_eV": {"r²SCAN+rVV10": 0.26}}, {"quantity": "desorption energy of what leaves", "definition": "The energy of the products apart less that of the path's end. It includes the surface's relaxation afterwards, and no barrier to it was searched for.", "eV": {"r²SCAN+rVV10": 0.65, "HSE06-D3(BJ)": 0.59, "rev-vdW-DF2": 0.62, "RPBE": 0.25, "r²SCAN+rVV10 on a finer k-mesh": 0.65}, "agreement": "The slab's 3 methods with dispersion agree on the sign, and span 0.06 eV, or 9% of r²SCAN+rVV10's value. RPBE, without dispersion, has the same sign as r²SCAN+rVV10.", "zero_point_term_to_add_eV": {"r²SCAN+rVV10": -0.12}}], "states": {"about": "All of these are r²SCAN+rVV10's, unless a key names another method. An atom's number is its place in the cell, and a bonded neighbour is any atom within about 1.3 times the sum of the covalent radii, which at a saddle can be a mere contact. Energies count from the surface before the step, with any arriving gas far away. An imaginary wavenumber is from DFT's curvature along a direction that the optimiser's model gave, so its size is roughly a lower limit. Stiff vibrations are the harmonic ones above 1300 cm⁻¹, of the atoms around the reacting bonds alone. A slab's gap and edges are those of the whole thin slab at its k-points, surface states and underside included, so they aren't the material's own. Where a molecule has no bound empty level, its LUMO is a state of its box. The dipole is the whole cell's, and is positive where its positive end is on top. Bader's charges are from VASP's smooth valence density, in basins that critic2 found, and in tests lay up to 0.23 e from those of our DFT code (about 6% of Si's, and 10% of H's). ", "in_order": [{"state": "the surface before the step", "is": "a minimum", "lengths_Å": {"Si84–N77": 1.71}, "stiff_vibrations_per_cm": [3844], "bonded_neighbours_Å": {"N77": "Si84 1.71, Si64 1.74, Si72 1.78", "Si84": "O78 1.62, O74 1.63, O113 1.63, N77 1.71"}, "bader_charges_e": {"N77": -2.32, "Si84": 3.21}, "gap_eV": {"r²SCAN+rVV10": 4.45, "HSE06-D3(BJ)": 5.24}, "band_edges_from_the_vacuum_eV": {"r²SCAN+rVV10": {"highest_filled": -5.75, "lowest_empty": -1.3}, "HSE06-D3(BJ)": {"highest_filled": -6.43, "lowest_empty": -1.19}}, "dipole_e_Å": -0.22}, {"state": "the first arriving gas", "is": "a molecule of H₂O", "lengths_Å": {"O115–H116": 0.96}, "stiff_vibrations_per_cm": [1629, 3778, 3882], "bonded_neighbours_Å": {"O115": "H116 0.96, H117 0.96", "H116": "O115 0.96"}, "bader_charges_e": {"O115": -1.25, "H116": 0.62}, "homo_lumo_gap_eV": {"r²SCAN+rVV10": 7.19, "HSE06-D3(BJ)": 7.95}}, {"state": "the second arriving gas", "is": "a molecule of H₂O", "lengths_Å": {"O118–H119": 0.96}, "stiff_vibrations_per_cm": [1629, 3778, 3882], "bonded_neighbours_Å": {"O118": "H119 0.96, H120 0.96", "H119": "O118 0.96"}, "bader_charges_e": {"O118": -1.25, "H119": 0.62}, "homo_lumo_gap_eV": {"r²SCAN+rVV10": 7.19, "HSE06-D3(BJ)": 7.95}}, {"state": "the adsorbed complex", "is": "a minimum off the path, the lowest that was found with the gas whole, which may lie at another site", "energy_eV": -1.61, "lengths_Å": {"O118–H116": 3.56, "O115–H116": 0.97, "O118–H119": 0.98, "O118–H110": 1.66, "H119–O74": 1.8}, "stiff_vibrations_per_cm": [1590, 1694, 3484, 3507, 3567, 3586, 3773], "bonded_neighbours_Å": {"O74": "Si84 1.64, Si60 1.65", "H110": "O109 0.99", "O115": "H117 0.96, H116 0.97", "H116": "O115 0.97", "O118": "H119 0.98, H120 0.98", "H119": "O118 0.98"}, "bader_charges_e": {"O74": -1.64, "H110": 0.69, "O115": -1.33, "H116": 0.66, "O118": -1.35, "H119": 0.67, "sum over the atoms from the gas": -0.01}, "gap_eV": {"r²SCAN+rVV10": 4.51, "HSE06-D3(BJ)": 5.29}, "dipole_e_Å": -0.45}, {"state": "the path's start", "is": "a minimum", "energy_eV": 0.26, "lengths_Å": {"Si84–O115": 1.82, "O118–H116": 1.51, "N77–H119": 1.75, "O115–H116": 1.02, "O118–H119": 1.02, "Si84–N77": 1.92}}, {"state": "the saddle", "is": "a saddle", "energy_eV": 0.29, "lengths_Å": {"Si84–O115": 1.78, "O118–H116": 1.32, "N77–H119": 1.46, "O115–H116": 1.09, "O118–H119": 1.12, "Si84–N77": 1.98}, "angles_deg": {"H116–O115–Si84": 126, "N77–Si84–O115": 86, "O115–H116–O118": 154, "H119–O118–H116": 82, "O118–H119–N77": 163, "Si84–N77–H119": 104}, "imaginary_wavenumber_per_cm": 513, "stiff_vibrations_per_cm": [1332, 1601, 1872, 1936, 3539, 3652, 3763], "bonded_neighbours_Å": {"N77": "Si64 1.75, Si72 1.81, Si84 1.98", "Si84": "O74 1.62, O78 1.67, O113 1.76, O115 1.78, N77 1.98", "O115": "H117 0.96, H116 1.09, Si84 1.78", "H116": "O115 1.09", "O118": "H120 0.97, H119 1.12", "H119": "O118 1.12"}, "bader_charges_e": {"N77": -2.19, "Si84": 3.23, "O115": -1.45, "H116": 0.69, "O118": -1.3, "H119": 0.59}, "gap_eV": {"r²SCAN+rVV10": 4.39, "HSE06-D3(BJ)": 5.14}, "dipole_e_Å": -0.05}, {"state": "the path's end", "is": "a minimum", "energy_eV": -1.02, "lengths_Å": {"Si84–O115": 1.67, "O118–H116": 0.97, "N77–H119": 1.02, "O115–H116": 1.95, "O118–H119": 2.48, "Si84–N77": 2.51}, "stiff_vibrations_per_cm": [1654, 3469, 3496, 3560, 3616, 3788], "bonded_neighbours_Å": {"N77": "H119 1.02, Si64 1.74, Si72 1.77", "Si84": "O74 1.61, O78 1.65, O115 1.67, O113 1.68", "O115": "H117 0.96, Si84 1.67", "H116": "O118 0.97", "O118": "H120 0.97, H116 0.97", "H119": "N77 1.02"}, "bader_charges_e": {"N77": -2.0, "Si84": 3.23, "O115": -1.46, "H116": 0.67, "O118": -1.3, "H119": 0.48}, "gap_eV": {"r²SCAN+rVV10": 4.44, "HSE06-D3(BJ)": 5.25}, "dipole_e_Å": -0.33}, {"state": "the surface after the step", "is": "a minimum", "lengths_Å": {"Si84–O115": 1.65, "N77–H119": 1.01, "Si84–N77": 2.63}, "stiff_vibrations_per_cm": [3439, 3534, 3834], "bonded_neighbours_Å": {"N77": "H119 1.01, Si64 1.72, Si72 1.75", "Si84": "O74 1.61, O78 1.64, O115 1.65, O113 1.66", "O115": "H117 0.96, Si84 1.65", "H119": "N77 1.01"}, "bader_charges_e": {"N77": -2.04, "Si84": 3.24, "O115": -1.45, "H119": 0.52}, "gap_eV": {"r²SCAN+rVV10": 4.41, "HSE06-D3(BJ)": 5.18}, "band_edges_from_the_vacuum_eV": {"r²SCAN+rVV10": {"highest_filled": -5.54, "lowest_empty": -1.13}, "HSE06-D3(BJ)": {"highest_filled": -6.21, "lowest_empty": -1.03}}, "dipole_e_Å": -0.08}, {"state": "the leaving gas", "is": "a molecule of H₂O", "lengths_Å": {"O118–H116": 0.96}, "stiff_vibrations_per_cm": [1628, 3778, 3882], "bonded_neighbours_Å": {"H116": "O118 0.96", "O118": "H120 0.96, H116 0.96"}, "bader_charges_e": {"H116": 0.62, "O118": -1.23}, "homo_lumo_gap_eV": {"r²SCAN+rVV10": 7.2, "HSE06-D3(BJ)": 7.96}}]}, "structures": {"about": "Positions in Å of the reacting groups and the atoms that hold them, with the vacuum along +z. The minima and saddles are r²SCAN+rVV10's. The slab is periodic in its plane, so two bonded atoms may be printed a cell apart.", "the path's start": "Si64 3.80 3.34 13.78; Si72 3.28 1.08 14.41; O74 6.62 0.92 14.63; N77 4.45 2.30 15.01; O78 6.56 3.83 14.92; Si84 6.31 2.27 15.48; O113 7.88 2.19 16.27; O115 5.76 1.93 17.19; H116 4.82 1.78 17.54; H117 6.52 1.67 17.73; O118 3.32 2.01 17.49; H119 3.59 2.25 16.54; H120 2.68 1.30 17.32", "the saddle": "Si64 3.79 3.34 13.78; Si72 3.27 1.07 14.40; O74 6.62 0.93 14.61; N77 4.44 2.30 15.03; O78 6.57 3.83 14.95; Si84 6.36 2.26 15.51; O113 7.96 2.18 16.23; O115 5.81 1.93 17.16; H116 4.77 1.86 17.49; H117 6.55 1.69 17.73; O118 3.48 2.10 17.39; H119 3.76 2.31 16.33; H120 2.85 1.37 17.28", "the path's end": "Si64 3.67 3.36 13.62; Si72 3.23 1.09 14.38; O74 6.69 1.00 14.68; N77 4.32 2.38 14.90; O78 6.74 3.79 14.98; Si84 6.72 2.28 15.66; O113 8.25 2.20 16.34; O115 5.80 2.14 17.04; H116 3.99 1.85 17.71; H117 6.38 1.99 17.79; O118 3.04 1.96 17.89; H119 4.12 2.78 15.81; H120 2.59 1.37 17.26"}, "notes_on_the_results": {"doubts": ["The path's start lies 1.87 eV above the adsorbed complex. No path up to it was converged, so a higher saddle may lie there.", "Another proposed path, which might be lower, came to nothing in DFT. The path has a hump, at which no saddle was found."]}, "run_times": ["relaxations with the learned potential PET-MAD and D3(BJ) (114 atoms): 132 s on 8 vCPUs (AMD EPYC).", "r²SCAN+rVV10 relaxation in VASP, with the learned potential PET-MAD choosing the steps, 16 runs (114 to 120 atoms): 219 to 1,639 s each on 32 vCPUs (AMD EPYC, Intel Xeon).", "r²SCAN+rVV10 single point in VASP, after a rough start in RPBE, 25 runs (114 to 120 atoms): 186 to 959 s each on 32 vCPUs (AMD EPYC, Intel Xeon).", "search for the lowest product with the learned potential PET-MAD and D3(BJ), 2 runs (117 to 120 atoms): 572 to 1,174 s each on 16 vCPUs (AMD EPYC, Intel Xeon).", "search for the step's paths with the learned potential PET-MAD and D3(BJ) (120 atoms): 10,132 s on 16 vCPUs (AMD EPYC).", "starts for a second search with the learned potential PET-MAD and D3(BJ) (120 atoms): 584 s on 8 vCPUs (AMD EPYC).", "searches for saddles and their ends with a learned potential, and not DFT (120 atoms): 425 s on one shared H100.", "single points on a second search's paths with the learned potential PET-MAD and D3(BJ) (120 atoms): 228 s on 4 vCPUs (Intel Xeon).", "r²SCAN+rVV10 relaxation of a molecule in VASP, with the learned potential PET-MAD choosing the steps, 2 runs (3 atoms): 79 to 139 s each on 8 vCPUs (AMD EPYC).", "r²SCAN+rVV10 single point of a molecule in VASP, after a rough start in RPBE, 4 runs (3 atoms): 40 to 91 s each on 8 vCPUs (AMD EPYC, Intel Xeon).", "r²SCAN+rVV10 search for saddles and their ends in VASP, with the learned potential PET-MAD choosing the steps (120 atoms): 12,949 s on 32 vCPUs (AMD EPYC).", "first guesses at the step's saddles with the learned potential PET-MAD and D3(BJ) (117 atoms): 320 s on 16 vCPUs (AMD EPYC).", "relaxations with a learned potential, and not DFT (117 atoms): 59 s on one shared H100.", "checks of the proposed structures with the learned potential PET-MAD and D3(BJ) (117 atoms): 28 s on 8 vCPUs (Intel Xeon).", "rev-vdW-DF2 single point in VASP, after a rough start in RPBE, 6 runs (114 to 120 atoms): 108 to 173 s each on 16 vCPUs (AMD EPYC, Intel Xeon).", "RPBE single point in VASP, after a rough start in RPBE, 6 runs (114 to 120 atoms): 111 to 157 s each on 16 vCPUs (AMD EPYC, Intel Xeon).", "HSE06-D3(BJ) single point in VASP, after a rough start in RPBE, 6 runs (114 to 120 atoms): 222 to 361 s each on 32 vCPUs (AMD EPYC).", "rev-vdW-DF2 single point of a molecule in VASP, after a rough start in RPBE, 2 runs (3 atoms): 36 to 38 s each on 8 vCPUs (AMD EPYC, Intel Xeon).", "RPBE single point of a molecule in VASP, after a rough start in RPBE, 2 runs (3 atoms): 19 to 23 s each on 8 vCPUs (AMD EPYC, Intel Xeon).", "HSE06-D3(BJ) single point of a molecule in VASP, after a rough start in RPBE, 2 runs (3 atoms): 25 to 33 s each on 8 vCPUs (AMD EPYC, Intel Xeon).", "r²SCAN+rVV10 force constants by finite differences in VASP, 5 runs (114 to 120 atoms): 2,293 to 6,372 s each on 32 vCPUs (AMD EPYC, Intel Xeon).", "r²SCAN+rVV10 force constants by finite differences in VASP, 2 runs (3 atoms): 424 to 425 s each on 8 vCPUs (AMD EPYC, Intel Xeon).", "search for adsorbed complexes with the learned potential PET-MAD and D3(BJ), 2 runs (120 atoms): 496 to 949 s each on 16 vCPUs (AMD EPYC, Intel Xeon)."]}